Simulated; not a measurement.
{"material": "TiNi2Cu", "structure_type": "space group Pmmn", "space_group": "Pmmn (59)", "method": "Plane-wave PAW DFT, on a perfect, fully ordered crystal. r²SCAN, PBEsol and RPBE each relaxed it at 0 K within its space group, and searched its primitive cell for a lower electronic or magnetic state. Each keeps its own lattice. The main method is r²SCAN, whose lattice and moments any further method takes, with no such search. Spin–orbit coupling is left out unless it's named. Each film or square line is a flawless single crystal at 295 K, with the bulk's bands, and with walls that are assumed to scatter every electron diffusely. Grain boundaries, liners, surface states and confinement are left out, so the narrowest widths only show that model's limit. It's solved in the relaxation-time approximation, in which each state takes the transport time of the nearest patch of the Fermi surface in the bulk's full Boltzmann solution for scattering by phonons. A mean is over 192 evenly spread orientations, as for long grains in series.", "lab_check": "This model passed its lab check on elemental metals' films. With diffuse faces the main method differed from 16 measured rises in resistivity of thin single-crystal films, of 6 elemental metals and nearly all from one laboratory, by 39% on average (12 too low), where our limit for passing is 50%, and gave about half of the one magnet's. It differed from 12 less certain values by a factor of 1.5 on average. An earlier study of this model missed a stricter limit on more films. Lines are unchecked. No compound has a firm check.", "conventional_cell_by_method": {"r²SCAN": {"a_A": 4.19, "b_A": 5.1359, "c_A": 4.3838}, "PBEsol": {"a_A": 4.1719, "b_A": 5.1103, "c_A": 4.3721}, "RPBE": {"a_A": 4.2766, "b_A": 5.2425, "c_A": 4.4749}}, "primitive_cell_in_r²SCAN": {"vectors_A": [[4.19, 0.0, 0.0], [0.0, 5.1359, 0.0], [0.0, 0.0, 4.3838]], "fractional_sites": [["Ti", 0.0, 0.0, 0.1688], ["Ti", 0.5, 0.5, 0.8312], ["Ni", 0.0, 0.7512, 0.6731], ["Ni", 0.0, 0.2488, 0.6731], ["Ni", 0.5, 0.2512, 0.3269], ["Ni", 0.5, 0.7488, 0.3269], ["Cu", 0.0, 0.5, 0.1914], ["Cu", 0.5, 0.0, 0.8086]]}, "largest_difference_from_a_fuller_solution_on_the_Cartesian_axes_at_5_to_20_nm_percent": {"r²SCAN": 0.7, "PBEsol": 0.8, "RPBE": 0.8}, "widths_nm": [2, 3, 4, 5, 7, 10, 15, 20, 30, 50], "mean_resistivity_uohm_cm": {"r²SCAN": {"bulk": 16.9, "film": [49.2, 39.5, 34.4, 31.1, 27.2, 24.1, 21.6, 20.4, 19.1, 18.2], "line": [88.2, 64.9, 53.1, 45.9, 37.6, 31.2, 26.3, 23.8, 21.3, 19.5]}, "PBEsol": {"bulk": 16.7, "film": [48.9, 39.3, 34.1, 30.9, 27.0, 23.9, 21.4, 20.2, 19.0, 18.0], "line": [87.8, 64.6, 52.8, 45.6, 37.3, 31.0, 26.1, 23.6, 21.2, 19.3]}, "RPBE": {"bulk": 18.2, "film": [50.8, 41.0, 35.8, 32.5, 28.5, 25.4, 23.0, 21.7, 20.5, 19.5], "line": [89.2, 66.1, 54.3, 47.1, 38.8, 32.5, 27.6, 25.1, 22.7, 20.8]}}, "least_and_most_of_the_orientations_tried_in_r²SCAN_uohm_cm": {"film": {"5 nm": [16.7, 61.2], "10 nm": [13.4, 44.3], "20 nm": [11.8, 35.7]}, "line": {"5 nm": [24.9, 86.3], "10 nm": [17.7, 56.5], "20 nm": [14.1, 41.6]}}, "by_top_face_in_r²SCAN_uohm_cm": {"(001), with the current along [100]": {"film": {"5 nm": 16.7, "10 nm": 13.4, "20 nm": 11.8}, "line": {"5 nm": 29.4, "10 nm": 19.4, "20 nm": 14.5}}, "(001), with the current at right angles to [100]": {"film": {"5 nm": 19.3, "10 nm": 15.9, "20 nm": 14.1}, "line": {"5 nm": 34.8, "10 nm": 23.4, "20 nm": 17.7}}, "(100), with the current along [001]": {"film": {"5 nm": 61.2, "10 nm": 44.3, "20 nm": 35.7}, "line": {"5 nm": 86.3, "10 nm": 56.5, "20 nm": 41.6}}, "(100), with the current at right angles to [001]": {"film": {"5 nm": 28.5, "10 nm": 20.3, "20 nm": 16.1}, "line": {"5 nm": 34.8, "10 nm": 23.4, "20 nm": 17.7}}, "(010), with the current along [100]": {"film": {"5 nm": 23.6, "10 nm": 16.5, "20 nm": 13.1}, "line": {"5 nm": 29.4, "10 nm": 19.4, "20 nm": 14.5}}, "(010), with the current at right angles to [100]": {"film": {"5 nm": 55.2, "10 nm": 41.3, "20 nm": 34.2}, "line": {"5 nm": 86.3, "10 nm": 56.5, "20 nm": 41.6}}, "(110), with the current along [001]": {"film": {"5 nm": 54.5, "10 nm": 41.7, "20 nm": 34.6}, "line": {"5 nm": 85.5, "10 nm": 55.9, "20 nm": 41.2}}, "(110), with the current at right angles to [001]": {"film": {"5 nm": 20.2, "10 nm": 15.9, "20 nm": 13.7}, "line": {"5 nm": 26.8, "10 nm": 19.1, "20 nm": 15.2}}, "(101), with the current along [010]": {"film": {"5 nm": 24.0, "10 nm": 18.2, "20 nm": 15.2}, "line": {"5 nm": 34.9, "10 nm": 23.5, "20 nm": 17.7}}, "(101), with the current at right angles to [010]": {"film": {"5 nm": 35.9, "10 nm": 27.7, "20 nm": 23.5}, "line": {"5 nm": 55.8, "10 nm": 37.2, "20 nm": 28.0}}, "(011), with the current along [100]": {"film": {"5 nm": 18.2, "10 nm": 14.3, "20 nm": 12.2}, "line": {"5 nm": 29.2, "10 nm": 19.3, "20 nm": 14.4}}, "(011), with the current at right angles to [100]": {"film": {"5 nm": 31.3, "10 nm": 25.6, "20 nm": 22.2}, "line": {"5 nm": 55.1, "10 nm": 36.8, "20 nm": 27.5}}, "(111), with the current along [10-1]": {"film": {"5 nm": 35.5, "10 nm": 27.7, "20 nm": 23.5}, "line": {"5 nm": 55.6, "10 nm": 37.0, "20 nm": 27.8}}, "(111), with the current at right angles to [10-1]": {"film": {"5 nm": 25.3, "10 nm": 19.7, "20 nm": 16.8}, "line": {"5 nm": 36.9, "10 nm": 25.4, "20 nm": 19.6}}}, "mean_resistivity_of_a_10_nm_line": {"range_across_methods_as_percent_of_their_mean": 4.7, "over_copper's_in_the_same_functional": {"r²SCAN": 3.85, "PBEsol": 3.87, "RPBE": 3.74}}, "mean_resistivity_of_a_5_nm_line": {"range_across_methods_as_percent_of_their_mean": 3.2, "over_copper's_in_the_same_functional": {"r²SCAN": 3.16, "PBEsol": 3.18, "RPBE": 3.05}}, "run_times": ["r²SCAN relaxation of the crystal, with a search for lower electronic states, in the DFT code (8 atoms): 247 s on 32 vCPUs (Intel Xeon).", "PBEsol relaxation of the crystal, with a search for lower electronic states, in the DFT code (8 atoms): 152 s on 32 vCPUs (AMD EPYC 9755).", "RPBE relaxation of the crystal, with a search for lower electronic states, in the DFT code (8 atoms): 174 s on 32 vCPUs (Intel Xeon).", "r²SCAN phonons and phonon-limited resistivity, in the DFT code (8 atoms): 102 s on one H100.", "PBEsol phonons and phonon-limited resistivity, in the DFT code (8 atoms): 80 s on one H100.", "RPBE phonons and phonon-limited resistivity, in the DFT code (8 atoms): 79 s on one H100."]}